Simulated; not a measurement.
{"formula": "Zr2Fe7", "space_group": "C2/m", "property": "orbital make-up of the electronic states", "method": {"name": "r²SCAN, with Löwdin's projections of the states", "program": "our DFT code", "known_error": "In our tests on 61 crystals, our DFT code and VASP agreed within 0.05 eV on a centre and 1 point on a share nine times in ten, but another choice of orbitals often changes a share by 10 to 60% of itself, and typically moves a centre by 0.1 eV, or by 0.3 for an early metal's d and 0.7 for a metal's p."}, "notes": ["Our DFT code projects the states on free atoms' orbitals, made orthogonal by Löwdin's method, and our own script averages over energy, so counts and shares are approximate.", "A shell's centre is the mean energy of the middle 80% of its filled states, over all its element's atoms, and its marks are the means around their 10% and 90% points. Its count includes its share of the bonds, so a formally empty shell has one too.", "Energies are from the Fermi level, and states are counted down to −12 eV, or −17 for Zr 4d. A shell may have gaps between its marks, so its centre is a mean and needn't be a level. Weight in a distant band can pull a mark far out, and the centre too.", "Densities of states are of both spins, and are converged to about 5%, except beside narrow peaks and in dips. Those at the Fermi level are averaged over about 0.1 eV, so beside a steep edge they take in its tail.", "The rest of the states lies in shells that aren't named, such as most elements' outer s, or in no orbital, as between the atoms. Most metals' empty p shells aren't projected on, so their neighbours' counts and shares take in part of that weight.", "The remaining notes are on the crystal's structure and ground state.", "r²SCAN puts the magnetic metals Cr, Fe and Co too low in energy beside many of their compounds, so one that has been made can seem unstable, most of all where that element is among its competing phases.", "r²SCAN can give a metal moments that are too large, or that the real one lacks, and can choose the wrong order."], "structure": {"cell": {"a": 4.853, "b": 8.469, "c": 6.354, "beta": 105.22}, "sites": [["Zr", "4i", 0.0904, 0, 0.2599], ["Fe", "2b", 0, 0.5, 0], ["Fe", "4e", 0.25, 0.25, 0], ["Fe", "8j", 0.1184, 0.3334, 0.3449]], "relaxed_in": "r²SCAN", "starting_structure": "a calculated one from the Open Quantum Materials Database"}, "values": {"filled_shells": {"Zr 4d": {"electrons_per_atom": 3.2, "centre_eV": -2.39, "lower_mark_eV": -4.6, "upper_mark_eV": -0.6}, "Fe 3d": {"electrons_per_atom": 6.7, "centre_eV": -2.55, "lower_mark_eV": -4.3, "upper_mark_eV": -0.9}}, "states_at_the_fermi_level_per_eV_per_atom": 0.57, "mean_states_per_eV_per_atom_in_ranges_from_the_fermi_level": {"−1.5 to 0 eV": 1.15, "−0.3 to 0 eV": 0.62, "0 to 0.3 eV": 0.54, "0 to 1.5 eV": 0.86}, "shares_at_the_fermi_level_percent": {"Fe 3d": 61, "Zr 4d": 21, "the rest": 18}, "states_at_the_fermi_level_per_eV_per_atom_of_its_element": {"Zr 4d": 0.54, "Fe 3d": 0.45}}, "ground_state": {"method": "r²SCAN", "program": "our DFT code", "energy_above_hull_meV_per_atom": 29, "magnetic_order": "ferrimagnetic"}, "notes_on_the_results": {"notes": ["Within 1.5 eV of the Fermi level the density of states, per eV and atom and averaged over about 0.1 eV, is highest (1.81) at −1.20 eV. Within 1.5 eV of the Fermi level it is lowest (0.51) at +0.15 eV.", "The remaining notes are on the crystal's structure and ground state.", "The crystal's relaxation began in space group C2/m with 18 atoms in the primitive cell, and ended within 0.03 Å of a smaller cell in that group."]}, "run_times": {"this_property": ["Our DFT code, r²SCAN single point with density of states (18 atoms, 243 k-points, 1,536-point k-mesh for the density of states, spin-polarised): 4.3 min on 16 vCPUs (AMD EPYC)."]}}